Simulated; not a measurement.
{"formula": "CuAl2", "space_group": "I4/mcm", "property": "dilute substitutional solute", "of": {"solute": "Bi"}, "method": {"name": "r²SCAN supercell, relaxed in a fixed cell and corrected for its strain", "program": "dft", "known_error": "In pure non-magnetic metals, plain r²SCAN missed 22 measured heats of solution by 0.13 eV on average and up to 0.5, 32 changes of volume by 0.6 Å³ and up to 3.8, with transition metals' the worst, and 18 bindings with a vacancy by 0.07 eV and up to 0.2, and all three heats at saturation were 0.3 to 0.7 eV too high; no compound was checked."}, "notes": ["One atom of Bi took the place of one of Al or Cu in a supercell of 48 atoms that repeats every 9.6 Å, and the atoms were relaxed in the fixed cell. Each of two unlike sites was calculated.", "The remaining notes are on the crystal's structure and ground state.", "A real form can lie above another if it is made at high pressure or temperature. DFT can also misrank two forms, as r²SCAN puts rutile above anatase, and hcp Co above bcc."], "structure": {"cell": {"a": 5.997, "c": 4.805}, "sites": [["Cu", "4a", 0, 0, 0.25], ["Al", "8h", 0.1594, 0.6594, 0]], "relaxed_in": "r²SCAN", "starting_structure": "a measured one from the Crystallography Open Database"}, "values": {"replaces": "Al", "heat_of_solution_from_its_element_eV": 1.63, "chemical_potential_of_the_replaced_atom_for_that_heat_from_its_element_eV": 0.0, "heat_of_solution_at_saturation_eV": 1.63, "change_of_volume_Å3_per_solute_atom": 15.3, "strongest_binding_with_a_neighbouring_vacancy_that_is_not_rare_at_that_chemical_potential_eV": 0.39, "that_vacancy_is_of": "Cu"}, "ground_state": {"method": "r²SCAN", "program": "dft", "energy_above_hull_meV_per_atom": 52, "magnetic_order": "none"}, "notes_on_the_results": {"notes": ["Its heat of solution on Al is 1.63 eV, counted from rhombohedral Bi (space group R-3m). That is for the growth of the host that favours the solute most, with a chemical potential, counted from the element at 0 K, of 0.00 eV for Al, in equilibrium with elemental Al. The heat would be 3.21 eV on Cu, in the growth that favours each. None of the compounds of Bi that were calculated would form first in that growth, so the heat at saturation is the same. The higher the heat at saturation, the less dissolves.", "With the Bi on Al, relaxing moves the nearest atoms: 4 Cu by 0.09 Å outwards; 3 Al by 0.09 to 0.31 Å outwards. The Bi ends 0.18 Å off the site, and as nearest neighbours has 4 Cu at 2.70 Å and 9 Al at 2.83 to 3.22 Å. By the cell's stress and the host's bulk modulus, each atom of Bi would swell the crystal by 15.3 Å³, or 106% of a mean atom's volume. For the fixed cell's strain, 0.08 eV has been taken off its energy there. For a large misfit, larger cells changed the heats by up to 0.2 eV in our three tests, and may change them by more. This state has no moments, and no run started with one on the solute.", "On Cu the Bi would change the volume by +28.5 Å³, and has 2 Cu at 2.51 Å and 8 Al at 2.84 Å.", "Its binding energy with a vacancy of Cu at 2.56 Å is 0.39 eV, so they attract. There the Bi, which is on Al, moves 0.20 Å towards the empty site. With other neighbours it is 0.56 eV for Al at 2.70 Å, 0.33 eV for Al at 2.85 Å, 0.31 eV for Al at 3.07 Å and 0.19 eV for Al at 3.19 Å, and no more for the rest. Each is counted from the solute and the vacancy in cells of their own, with every cell corrected for its strain. A lone vacancy takes 0.64 eV on Cu and 1.35 eV on Al, in the growth for which the heat of solution is given. The vacancies' order may differ at other chemical potentials. No other form of a vacancy was sought, such as one in which another element's atom has moved in or two neighbours have bonded, and that can be much cheaper. A kind that takes over 0.3 eV more than the cheapest is rare, and its binding doesn't count.", "No site between the atoms was calculated. Each cell without a vacancy was relaxed again after the Bi had been pushed 0.3 Å off its place, so that no symmetry could hold it. That gained no more than 0.02 eV. The cells with a vacancy kept their starting symmetry. A lower form may still have been missed. Zero-point motion and the entropy of vibrations are left out.", "The remaining notes are on the crystal's structure and ground state.", "The crystal lies 52 meV per atom above another structure of this formula, one from the Materials Project in space group Fm-3m."]}, "run_times": {"this_property": ["Choice of a supercell: 2 s on 16 vCPUs (Intel Xeon).", "r²SCAN single point, 3 runs (6 atoms, 12×12×12 k-mesh): 9 to 13 s each on 4 vCPUs, summing to 32 s.", "r²SCAN single point, 20 runs: from 26 s (47 atoms, 3×3×3 k-mesh, spin-polarised) to 3.3 min (47 atoms, 6×6×6 k-mesh) on 16 vCPUs (AMD EPYC), summing to 24 min.", "r²SCAN relaxation in a fixed cell, 22 runs (3×3×3 k-mesh): from 16 s (47 atoms, 5 steps) to 3.0 min (48 atoms, 5 steps) on 16 vCPUs, summing to 14 min.", "Together these used 10 vCPU-hours.", "Its runs, timed or not, include those on the perfect crystal, but not any shared ones behind its elements' energies and its competing phases."]}}